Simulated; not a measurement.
{"step": "MoO2(C2H5)F* → MoO2(C2H4)F* + H*", "face": "Mo(110)", "about": "Part of a network of reactions for the thermal atomic layer deposition of Mo on itself. The slab was cut from the crystal at rev-vdW-DF2's lattice (a = 3.149 Å), and is 6.7 Å thick, with its lowest 50% of atoms held. In rev-vdW-DF2's tests of this slab with Cl, CO and an adatom, a finer k-mesh than the energies' moved an energy of adsorption by up to 0.03 eV (1.5%), a wider cell (where the site was the same) by 0.02 eV (0.8%), and more held layers by 0.02 eV (0.9%), where the percentages are of those energies' mean size. ", "method": "Plane-wave PAW DFT in our DFT code. rev-vdW-DF2 made the structures and vibrations, from starts that learned potentials proposed, and r²SCAN+rVV10, optB88-vdW and RPBE are single points on those structures. optB88-vdW is close kin to rev-vdW-DF2, so their agreement shows little, and RPBE has no dispersion, so it binds large fragments too weakly. A star marks what is adsorbed. Each fragment is alone in its cell on a clean face, where a film that grows is crowded and rough. Energies are electronic, with no zero-point energy unless they say so. The slab is Mo64, with its lowest 32 atoms held, in a cell of 1.12 nm² by 25 Å, with a dipole correction. Its k-mesh is 2×2 shifted for structures and 3×3 for energies, which are extrapolated from a Gaussian smearing of 0.2 eV. Each energy had a search for lower electronic states. rev-vdW-DF2's also tested for a magnet, and the other methods have spin only where it found one. Wavenumbers are with the slab held still, so by the reduced mass the stretch of a bond to one of its atoms is too low, by up to about half where that atom is much the lighter. Reactants and products are each at their lowest found, and apart, from runs that aren't among those timed here. Atoms count as bonded within 1.22 times the sum of their covalent radii plus 0.1 Å, and hollows of different stacking aren't told apart.", "search": "The learned potential PET-MAD began 18 scans and 40 guesses with the bonds half made, and refined the lowest, which it also tried at 24 other places. Another learned potential climbed from 32 copies of the lowest tops. DFT tried 3 of the lowest paths, and a lower one may exist. Moves between sites and conformers are taken to be faster than the step. One calculator jumped between all these structures, which is the likely cause of any warning on its trajectory's energy.", "known_errors": ["Against 15 barriers of small molecules on Ru, Rh, Ir and NiAl, derived from measurements (three are those of functionals that match molecular beams, one of them RPBE), the mean absolute error was 0.41 eV (46% of the mean size) in rev-vdW-DF2, 0.50 (55%) in r²SCAN+rVV10, 0.35 (39%) in optB88-vdW and 0.16 (18%) in RPBE. On average rev-vdW-DF2 put the 7 from the gas 0.56 eV (77%) too low, the 5 splittings on the surface 0.29 eV (31%) too low and the 3 recombinations 0.28 eV (22%) too high. In rev-vdW-DF2, 29 differences between them of over 0.2 eV (0.87 on average) were 58% off, and 86% had the right sign. So rev-vdW-DF2 missed our pass mark (0.2 eV and 25%, with differences under 50% off and 85% right in sign). RPBE met it. Trends between faces are barely tested. No measured case had a halogen, a precursor or a large ligand, or was on Mo or a silicide.", "In all 26 whole reactions that were checked against tabulated enthalpies (of metal halides, carbonyls and RuO₄), all four methods put the way from the gaseous precursor to the film too far uphill, by a mean 1.6 to 1.9 eV a molecule (47% to 57% of the mean size). Their spread doesn't show this error, and how it's shared among the steps is unknown.", "A random 162 steps were searched again on PET-MAD alone, about three times as hard and from another seed. In rev-vdW-DF2 its top was over 0.1 eV lower (about 14% of a typical barrier) in 24, and that much higher in 11. Only 10 of the lower ones were converged saddles that lead to the products, and those were at most 0.5 eV lower.", "As a test of the program alone, VASP made r²SCAN+rVV10 single points on the same structures for 1099 steps of smaller fragments without spin. Its barriers differed from our DFT code's by a mean 0.004 eV (0.6% of their mean size), and by at most 0.03."], "outcome": "The top is a saddle that was converged on DFT's forces, with a negative curvature along its mode. DFT relaxations from its two sides gave the structures before and after it. Those could stop at 0.05 eV/Å, so either may be a shelf and no true minimum.", "top_above_the_reactants_eV": {"rev-vdW-DF2": 0.45, "r²SCAN+rVV10": 0.41, "optB88-vdW": 0.58, "RPBE": 0.72, "range": "0.31 eV, 57% of their mean size (0.17 eV without RPBE)"}, "reaction_energy_eV": {"rev-vdW-DF2": -0.85, "r²SCAN+rVV10": -0.96, "optB88-vdW": -0.71, "RPBE": -0.57, "range": "0.39 eV, 50% of their mean size (0.25 eV without RPBE)", "signs": "agree"}, "rates": {"about": "By transition-state theory, at kT/h over the highest in free energy of the top and the two sides, with no tunnelling, diffusion or count of equivalent paths. Where two fragments meet, a constant is per site, and is to be multiplied by both coverages. The adsorbate's atoms vibrate harmonically on a rigid slab, with imaginary modes and those under 50 cm⁻¹ raised to that, which understates the entropy of what is loosely bound.", "°C": [200, 300, 400], "forward": {"rev-vdW-DF2_zero_point_change_to_the_top_eV": -0.16, "rev-vdW-DF2_prefactor_over_the_top_at_300_°C_per_s": "2.1e+12", "log10_rate_constant_per_s": {"rev-vdW-DF2": [9.2, 9.7, 10.2], "r²SCAN+rVV10": [9.6, 10.1, 10.5], "optB88-vdW": [7.7, 8.6, 9.2], "RPBE": [6.3, 7.4, 8.2], "range": [3.3, 2.7, 2.3], "range_without_RPBE": [1.9, 1.5, 1.3]}}, "backward": {"rev-vdW-DF2_zero_point_change_to_the_top_eV": -0.02, "rev-vdW-DF2_prefactor_over_the_top_at_300_°C_per_s": "2.9e+13", "log10_rate_constant_per_s": {"rev-vdW-DF2": [-0.2, 2.2, 4.0], "r²SCAN+rVV10": [-1.0, 1.6, 3.4], "optB88-vdW": [-0.2, 2.2, 4.0], "RPBE": [-0.1, 2.3, 4.0], "range": [0.9, 0.7, 0.6], "range_without_RPBE": [0.8, 0.6, 0.6]}}}, "in_rev-vdW-DF2": {"apart": {"MoO2(C2H5)F*": "Mo to 4 Mo; C to 1 Mo; H to 1 Mo; O to 3 Mo (×2)", "MoO2(C2H4)F*": "Mo to 4 Mo; C to 3 Mo; H to 1 Mo; C to 1 Mo; O to 3 Mo (×2)", "H*": "H to 3 Mo"}, "along_the_path": {"before": {"eV_against_the_top_on_the_structures_mesh": -0.22, "parting_C5–H7_Å": 1.17, "bonded": "Mo to 4 Mo; C to 3 Mo; H to 1 Mo (×2); C to 1 Mo; O to 3 Mo (×2)"}, "top": {"eV_against_the_top_on_the_structures_mesh": 0.0, "parting_C5–H7_Å": 1.53, "bonded": "Mo to 4 Mo; C to 3 Mo; H to 1 Mo; C to 1 Mo; H to 2 Mo; O to 3 Mo (×2)"}, "after": {"eV_against_the_top_on_the_structures_mesh": -1.01, "parting_C5–H7_Å": 2.77, "bonded": "Mo to 4 Mo; C to 3 Mo; H to 1 Mo (×2); C to 2 Mo; H to 3 Mo; O to 3 Mo (×2)"}}, "at_the_top": {"bonds_to_the_slab_Å": {"Mo1–Mo(s)": [2.52, 2.61, 2.83, 2.9], "C2–Mo(s)": [2.3, 2.55, 2.69], "H3–Mo(s)": [2.1], "C5–Mo(s)": [2.31], "H7–Mo(s)": [1.82, 2.17], "O10–Mo(s)": [2.13, 2.13, 2.17], "O11–Mo(s)": [2.11, 2.14, 2.17]}, "own_bonds_Å": {"Mo1–C2": 2.51, "C2–H3": 1.15, "Mo1–H4": 2.03, "C2–H4": 1.15, "C2–C5": 1.48, "Mo1–F9": 1.92, "Mo1–O10": 2.11, "Mo1–O11": 2.1}, "bader_charge_e": -2.39, "bader_charges_e": {"Mo1": 1.18, "C2": -0.4, "C5": -0.15, "F9": -0.65, "O10": -1.11, "O11": -1.13}, "work_function_eV": {"clean": 4.84, "with_it": 4.63}, "d_band_centre_of_the_bonded_atoms_when_clean_eV": -0.21, "largest_move_of_a_slab_atom_Å": 0.29, "wavenumbers_cm-1": "897i 81 99 135 151 181 198 215 264 303 320 329 381 399 401 436 445 486 580 787 874 945 1022 1044 1086 1136 1395 1454 1620 2411 2440 2833 3024", "structure_Å": "Mo1 0.00 0.00 1.96; C2 2.51 0.12 1.99; H3 3.34 0.89 2.08; H4 1.78 0.56 2.77; C5 2.97 -1.23 2.36; H6 4.07 -1.36 2.42; H7 2.64 -2.47 1.52; H8 2.47 -1.69 3.23; F9 0.14 -1.16 3.48; O10 -1.98 -0.49 1.42; O11 -0.21 2.02 1.40; Mo(s) -0.69 -1.43 0.01; Mo(s) -1.77 1.26 0.16; Mo(s) 1.96 -1.32 0.29; Mo(s) 1.13 1.24 -0.03; Mo(s) 3.75 1.19 0.04; Mo(s) 2.89 -3.98 -0.01; Mo(s) -3.45 -1.30 0.12; Mo(s) 0.08 3.73 0.11"}}, "run_times": ["a search for a fragment's poses with the learned potential PET-MAD (75 atoms): 495 s on 16 vCPUs (AMD EPYC).", "a search for a step's saddles with the learned potential PET-MAD (75 atoms): 865 s on 16 vCPUs (Intel Xeon).", "rev-vdW-DF2 search for a saddle and its ends in our DFT code, with the learned potential PET-MAD choosing the steps (75 atoms): 1,375 s on 16 vCPUs (Intel Xeon).", "rev-vdW-DF2 relaxation of a slab in our DFT code (64 atoms): 29 s on 16 vCPUs (AMD EPYC).", "rev-vdW-DF2 single point on a slab in our DFT code, with a search for lower electronic states, 3 runs (64 to 75 atoms): 20 to 353 s each on 16 vCPUs (AMD EPYC).", "r²SCAN+rVV10 single point on a slab in our DFT code, with a search for lower electronic states, 2 runs (64 to 75 atoms): 166 to 244 s each on 16 vCPUs (AMD EPYC, Intel Xeon).", "optB88-vdW single point on a slab in our DFT code, with a search for lower electronic states, 2 runs (64 to 75 atoms): 41 to 54 s each on 16 vCPUs (AMD EPYC).", "RPBE single point on a slab in our DFT code, with a search for lower electronic states, 2 runs (64 to 75 atoms): 45 to 163 s each on 16 vCPUs (AMD EPYC, Intel Xeon).", "searches for saddles and their ends with a learned potential, and not DFT (75 atoms): 8 s on one shared H100.", "rev-vdW-DF2 force constants of an adsorbate by finite differences in our DFT code, 2 runs (75 atoms): 630 to 845 s each on 16 vCPUs (AMD EPYC, Intel Xeon)."]}